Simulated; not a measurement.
{"formula": "C6H8Cu2Mo3N6O10", "space_group": "P-1", "property": "orbital make-up of the electronic states", "method": {"name": "r²SCAN+rVV10, with Löwdin's projections of the states", "program": "our DFT code", "known_error": "In our tests on 61 crystals, our DFT code and VASP agreed within 0.05 eV on a centre and 1 point on a share nine times in ten, but another choice of orbitals often changes a share by 10 to 60% of itself, and typically moves a centre by 0.1 eV, or by 0.3 for an early metal's d and 0.7 for a metal's p."}, "notes": ["Our DFT code projects the states on free atoms' orbitals, made orthogonal by Löwdin's method, and our own script averages over energy, so counts and shares are approximate.", "A shell's centre is the mean energy of the middle 80% of its filled states, over all its element's atoms, and its marks are the means around their 10% and 90% points. Its count includes its share of the bonds, so a formally empty shell has one too.", "Energies are from the valence-band top, and states are counted down to −12 eV. A shell may have gaps between its marks, so its centre is a mean and needn't be a level. Weight in a distant band can pull a mark far out, and the centre too.", "The shares of the highest filled and the lowest empty state are means over any states that are degenerate with them. Those within 0.3 eV can differ, since a flatter band nearby can outweigh that state.", "The rest of the states lies in shells that aren't named, such as most elements' outer s, or in no orbital, as between the atoms. Most metals' empty p shells aren't projected on, so their neighbours' counts and shares take in part of that weight.", "The remaining notes are on the crystal's structure and ground state.", "r²SCAN binds monovalent Cu in oxides too weakly against divalent Cu and the metal, by about 0.1 eV for each Cu atom in our test against measurement. So it makes Cu₂O unstable against CuO and Cu, though the real one is stable.", "r²SCAN+rVV10 puts Cu's and Ag's filled d levels too high, so such a compound's gap is typically 0.6 to 1.1 eV too narrow, and can close."], "caution": "Some of these results are doubtful; see the notes after them.", "structure": {"cell": {"a": 8.185, "b": 10.329, "c": 10.433, "alpha": 114.14, "beta": 103.36, "gamma": 91.77}, "sites": [["Cu", "2i", 0.087, 0.3855, 0.465], ["Cu", "2i", 0.3282, 0.6096, 0.0967], ["Mo", "2i", 0.0953, 0.9262, 0.5962], ["Mo", "2i", 0.1829, 0.9336, 0.2466], ["Mo", "2i", 0.4302, 0.1637, 0.5568], ["C", "2i", 0.1654, 0.2814, 0.182], ["C", "2i", 0.1886, 0.5087, 0.2802], ["C", "2i", 0.2181, 0.4804, 0.7794], ["C", "2i", 0.3116, 0.2531, 0.9876], ["C", "2i", 0.3414, 0.6144, 0.7106], ["C", "2i", 0.4802, 0.21, 0.043], ["O", "2i", 0.0272, 0.9971, 0.7792], ["O", "2i", 0.0378, 0.8986, 0.4012], ["O", "2i", 0.1052, 0.7481, 0.5711], ["O", "2i", 0.1471, 0.7491, 0.1463], ["O", "2i", 0.21, 0.1497, 0.4567], ["O", "2i", 0.2764, 0.9952, 0.1475], ["O", "2i", 0.3002, 0.0111, 0.6579], ["O", "2i", 0.3818, 0.9478, 0.396], ["O", "2i", 0.4643, 0.747, 0.5126], ["O", "2i", 0.4643, 0.2825, 0.7404], ["N", "2i", 0.1345, 0.3908, 0.2936], ["N", "2i", 0.228, 0.4975, 0.6598], ["N", "2i", 0.2372, 0.3313, 0.1059], ["N", "2i", 0.2519, 0.477, 0.1671], ["N", "2i", 0.3176, 0.5808, 0.9012], ["N", "2i", 0.3952, 0.6663, 0.8553], ["H", "2i", 0.1406, 0.1691, 0.1558], ["H", "2i", 0.1377, 0.3938, 0.7765], ["H", "2i", 0.1832, 0.6171, 0.3542], ["H", "2i", 0.2237, 0.1569, 0.9104], ["H", "2i", 0.3283, 0.3214, 0.9338], ["H", "2i", 0.3824, 0.6635, 0.6473], ["H", "2i", 0.4642, 0.1446, 0.1003], ["H", "2i", 0.4697, 0.8512, 0.0491]], "relaxed_in": "r²SCAN+rVV10", "starting_structure": "a measured one from the Crystallography Open Database"}, "values": {"filled_shells": {"Cu 3d": {"electrons_per_atom": 9.7, "centre_eV": -0.69, "lower_mark_eV": -3.2, "upper_mark_eV": -0.1}, "Mo 4d": {"electrons_per_atom": 3.4, "centre_eV": -5.71, "lower_mark_eV": -7.2, "upper_mark_eV": -3.7}, "C 2p": {"electrons_per_atom": 2.5, "centre_eV": -6.78, "lower_mark_eV": -10.4, "upper_mark_eV": -3.0}, "O 2p": {"electrons_per_atom": 4.7, "centre_eV": -4.18, "lower_mark_eV": -6.6, "upper_mark_eV": -2.5}, "N 2p": {"electrons_per_atom": 3.0, "centre_eV": -6.04, "lower_mark_eV": -10.0, "upper_mark_eV": -3.0}, "H 1s": {"electrons_per_atom": 0.6, "centre_eV": -7.36, "lower_mark_eV": -10.6, "upper_mark_eV": -5.1}}, "shares_within_0.3_eV_of_the_valence_band_top_percent": {"Cu 3d": 79, "O 2p": 6, "N 2p": 6, "Mo 4d": 3, "C 2p": 1, "the rest": 5}, "shares_within_0.3_eV_of_the_conduction_band_bottom_percent": {"Mo 4d": 61, "O 2p": 31, "Cu 3d": 2, "the rest": 6}, "shares_of_the_highest_filled_state_percent": {"Cu 3d": 75, "N 2p": 10, "O 2p": 6, "Mo 4d": 4, "C 2p": 1, "the rest": 5}, "shares_of_the_lowest_empty_state_percent": {"Mo 4d": 58, "O 2p": 33, "Cu 3d": 2, "N 2p": 1, "C 2p": 1, "the rest": 6}}, "ground_state": {"method": "r²SCAN+rVV10", "program": "our DFT code", "energy_above_hull_meV_per_atom": 174, "magnetic_order": "none"}, "notes_on_the_results": {"notes": ["What a shell has below the lowest energy that is counted, as in the 2s bands of N, O and F, is left out, so its count can be short. That limit may run through a band here, so the marks and centres of C 2p, N 2p and H 1s may depend on it."]}, "run_times": {"this_property": ["Our DFT code, r²SCAN+rVV10 single point with density of states (70 atoms, 36 k-points, 252-point k-mesh for the density of states): 7.7 min on 16 vCPUs (AMD EPYC)."]}}